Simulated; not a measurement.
{"formula": "Ti4VNi3", "space_group": "P4/mmm", "property": "altermagnetism and spin splitting", "method": {"name": "r²SCAN", "program": "dft", "known_error": "Its classing of a given order agreed with a second analysis for all 137 antiferromagnets in our tests, so it is as sure as the calculated order and structure."}, "notes": ["The remaining notes are on the crystal's structure and ground state.", "r²SCAN can give a metal moments that are too large, or that the real one lacks, and can choose the wrong order."], "caution": "The crystal's structure or ground state is in some doubt; see the notes after the results.", "values": {"is_altermagnet": false, "largest_spin_moment_within_a_sphere_μB": 1.69}, "structure": {"cell": {"a": 3.046, "c": 11.996}, "sites": [["Ti", "2g", 0, 0, 0.1357], ["Ti", "2g", 0, 0, 0.3804], ["V", "1c", 0.5, 0.5, 0], ["Ni", "1d", 0.5, 0.5, 0.5], ["Ni", "2h", 0.5, 0.5, 0.26]], "relaxed_in": "r²SCAN", "starting_structure": "a calculated one from the Alexandria database"}, "ground_state": {"method": "r²SCAN", "program": "dft", "energy_above_hull_meV_per_atom": 49, "magnetic_order": "antiferromagnetic", "kind_of_order_is_decided_in_this_method": false}, "notes_on_the_results": {"notes": ["In the calculated order, spins are opposed in all of the Ni1–Ni1 pairs at 3.05 Å and in all of the V–V pairs at 3.05 Å. An element's sites are numbered as they come in the structure. The real crystal's pattern can be another.", "It isn't an altermagnet, since a translation takes one spin's atoms to the other's, which makes the two spins' bands the same at every k-point. None of the orders that were searched is one.", "The remaining notes are on the crystal's structure and ground state.", "The magnetic order is undecided, since the lowest states are too close to rank with confidence."]}}